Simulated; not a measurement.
{"formula": "NaTlCl2", "space_group": "R-3m", "property": "Bader charges", "method": {"name": "r²SCAN+rVV10, with Bader's analysis of the density", "program": "our DFT code", "known_error": "In our tests on over 100 crystals, our DFT code's and VASP's mean charges of an element differed by 0.01 e in the median, and by about 0.3 e at most, in perchlorates, where our DFT code's match a calculation with all the electrons."}, "notes": ["A Bader charge is not an oxidation state: in a salt it's usually smaller, and in an alloy it also counts how the atoms share the space.", "Our own script averages the atoms' charges, and gives any maximum of the density on a bond between two like atoms of a non-metal or metalloid to those atoms.", "The values leave out spin–orbit coupling.", "The remaining notes are on the crystal's structure and ground state.", "Without spin–orbit coupling, the gap in r²SCAN+rVV10 of a halide of Tl or Pb is typically about 10% too narrow.", "With spin–orbit coupling a gap in r²SCAN+rVV10 is usually too narrow, so it needn't be nearer the real one than the gap without."], "structure": {"cell": {"a": 4.098, "c": 21.768}, "sites": [["Na", "3a", 0, 0, 0], ["Tl", "3b", 0, 0, 0.5], ["Cl", "6c", 0, 0, 0.2633]], "relaxed_in": "r²SCAN+rVV10", "starting_structure": "a calculated one from the Alexandria database"}, "values": {"mean_charges_e": {"Na": 0.88, "Tl": 0.71, "Cl": -0.8}, "mean_basin_volumes_Å3": {"Na": 9.3, "Tl": 30.4, "Cl": 32.9}}, "ground_state": {"method": "r²SCAN+rVV10", "program": "our DFT code", "energy_above_hull_meV_per_atom": 34, "magnetic_order": "none"}, "run_times": {"this_property": ["Our DFT code, r²SCAN+rVV10 single point with Bader charges (4 atoms, 392 k-points): 12 s on 4 vCPUs (Intel Xeon)."]}}